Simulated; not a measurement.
{"formula": "Cs2NaTlBi2", "space_group": "Ibam", "property": "orbital make-up of the electronic states", "method": {"name": "r²SCAN+rVV10, with Löwdin's projections of the states", "program": "our DFT code", "known_error": "In our tests on 61 crystals, our DFT code and VASP agreed within 0.05 eV on a centre and 1 point on a share nine times in ten, but another choice of orbitals often changes a share by 10 to 60% of itself, and typically moves a centre by 0.1 eV, or by 0.3 for an early metal's d and 0.7 for a metal's p."}, "notes": ["Our DFT code projects the states on free atoms' orbitals, made orthogonal by Löwdin's method, and our own script averages over energy, so counts and shares are approximate.", "A shell's centre is the mean energy of the middle 80% of its filled states, over all its element's atoms, and its marks are the means around their 10% and 90% points. Its count includes its share of the bonds, so a formally empty shell has one too.", "Energies are from the valence-band top, and states are counted down to −17 eV. A shell may have gaps between its marks, so its centre is a mean and needn't be a level. Weight in a distant band can pull a mark far out, and the centre too.", "The shares of the highest filled and the lowest empty state are means over any states that are degenerate with them. Those within 0.3 eV can differ, since a flatter band nearby can outweigh that state.", "The rest of the states lies in shells that aren't named, such as most elements' outer s, or in no orbital, as between the atoms. Most metals' empty p shells aren't projected on, so their neighbours' counts and shares take in part of that weight.", "The empty d shell of Cs isn't projected on, so the other atoms' shares take in part of that weight.", "These states are calculated without spin–orbit coupling, which would split Bi 6p, Cs 5p and Tl 6p, and could mix or swap the make-up of the band edges.", "The remaining notes are on the crystal's structure and ground state.", "Without spin–orbit coupling, the gap in r²SCAN+rVV10 of a compound of Pb, Bi or Po can be far wider than the real one, as it is in PbTe and Bi₂Te₃.", "With spin–orbit coupling a gap in r²SCAN+rVV10 is usually too narrow, so it needn't be nearer the real one than the gap without."], "values": {"filled_shells": {"Cs 5p": {"electrons_per_atom": 5.9, "centre_eV": -9.71, "lower_mark_eV": -10.1, "upper_mark_eV": -9.4}, "Tl 6s": {"electrons_per_atom": 1.4, "centre_eV": -6.11, "lower_mark_eV": -9.3, "upper_mark_eV": -5.9}, "Tl 6p": {"electrons_per_atom": 1.8, "centre_eV": null, "lower_mark_eV": null, "upper_mark_eV": -1.1}, "Bi 6s": {"electrons_per_atom": 1.7, "centre_eV": -10.14, "lower_mark_eV": -11.5, "upper_mark_eV": -7.9}, "Bi 6p": {"electrons_per_atom": 4.1, "centre_eV": -1.25, "lower_mark_eV": -3.7, "upper_mark_eV": -0.4}}, "shares_within_0.3_eV_of_the_valence_band_top_percent": {"Bi 6p": 93, "Tl 6p": 2, "the rest": 5}, "shares_within_0.3_eV_of_the_conduction_band_bottom_percent": {"Bi 6p": 53, "Tl 6s": 23, "Tl 6p": 2, "Bi 6s": 1, "the rest": 22}, "shares_of_the_highest_filled_state_percent": {"Bi 6p": 96, "the rest": 4}, "shares_of_the_lowest_empty_state_percent": {"Bi 6p": 48, "Tl 6s": 22, "the rest": 31}}, "structure": {"cell": {"a": 7.546, "b": 17.403, "c": 7.553}, "sites": [["Cs", "8j", 0.2426, 0.1682, 0], ["Na", "4a", 0, 0, 0.25], ["Tl", "4b", 0.5, 0, 0.25], ["Bi", "8j", 0.2272, 0.4018, 0]], "relaxed_in": "r²SCAN+rVV10", "starting_structure": "a calculated one from the Alexandria database"}, "ground_state": {"method": "r²SCAN+rVV10", "program": "our DFT code", "energy_above_hull_meV_per_atom": 0, "magnetic_order": "none"}, "notes_on_the_results": {"notes": ["Part of Tl 6p lies far down, among the s bands, which pull its lower mark down to −10.4 eV, and can pull its centre too, which comes out at −3.32 eV, so neither is given as a value.", "The highest energy at which Cs 5p holds most of the states is −9.26 eV, and the next band begins 3.20 eV above that.", "The remaining notes are on the crystal's structure and ground state.", "Spin–orbit coupling takes the ground state's density of states at the Fermi level from 0.00 to 0.24 per eV per atom."]}, "run_times": {"this_property": ["Our DFT code, r²SCAN+rVV10 single point with density of states (12 atoms, 5×5×5 k-mesh, 8×8×8 k-mesh for the density of states): 66 s on 16 vCPUs (Intel Xeon)."]}}